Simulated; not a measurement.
{"formula": "MnInF3", "space_group": "Ama2", "property": "magnetic ordering temperature, exchange couplings and magnons", "method": {"name": "r²SCAN+U (U = 1.7 eV on Mn) fit to collinear orders' energies, with a classical Monte Carlo", "program": "The DFT code and UppASD 6.0.2", "known_error": "On oxides and fluorides with a U it was mostly too low, and came within a quarter of the measured ordering temperature for 7 of 9 in our first test but only 1 of 11 in a second, where it gave 0.1 to 2 times the measured one, and it was far too high for a ferromagnetic iodide."}, "notes": ["The couplings are from the energies of collinear orders, with the relaxed crystal held. 12 runs were made, in cells of up to 20 atoms. The k-meshes have 24 to 48 points.", "The Curie–Weiss temperature is much rougher than an ordering temperature, and can have the wrong sign where couplings compete.", "A coupling's neighbours are the number of such pairs that an atom of its first site has, on average.", "With the same couplings, quantum spins S would have mean-field and Curie–Weiss temperatures (S + 1)/S times as large as these classical ones.", "With a U the couplings and magnons may still be too strong. Classical spins order too low, which can hide that in the temperature.", "The remaining notes are on the crystal's structure and ground state.", "In our tests on five chlorides and bromides, the gap in r²SCAN with a U was up to 1.5 eV too narrow. We have tested no fluoride, whose gap may be several eV too narrow.", "r²SCAN+U can choose the wrong magnetic order, or give one to a crystal that really has none."], "caution": "Some of these results are doubtful; see the notes after them.", "structure": {"cell": {"a": 4.039, "b": 13.65, "c": 6.732}, "sites": [["Mn", "4b", 0.25, 0.0995, 0], ["In", "4b", 0.25, 0.3737, 0.0018], ["F", "4b", 0.25, 0.1149, 0.2984], ["F", "4b", 0.25, 0.2266, 0.8555], ["F", "4b", 0.25, 0.4398, 0.4938]], "relaxed_in": "r²SCAN+U (U = 1.7 eV on Mn)", "starting_structure": "a calculated one from the Alexandria database"}, "values": {"neel_temperature_K": null, "mean_field_temperature_K": 28, "curie_weiss_temperature_K": -27, "model_keeps_the_order": true, "magnon_bandwidth_meV": 3.0, "mean_spins_with_what_they_induce_μB": {"Mn": 5.0}, "chief_couplings": [{"pair": "Mn–Mn", "distance_Å": 4.04, "neighbours": 2, "spins": "opposed", "J_meV": -3.66}, {"pair": "Mn–Mn", "distance_Å": 5.68, "neighbours": 4, "spins": "half opposed", "J_meV": 0.1}]}, "ground_state": {"method": "r²SCAN+U", "program": "dft", "energy_above_hull_meV_per_atom": 126, "magnetic_order": "antiferromagnetic"}, "notes_on_the_results": {"notes": ["They are fitted to E = −Σ J e·e over pairs of unit vectors, so a positive J favours parallel spins. There are 4 couplings, out to 6.7 Å, which take in those of longer bonds. Of the couplings, 2 are too small to tell from none, and taken as none. The fit has no separate term for one bond within that reach, at 6.64 Å, so its coupling is either missing or taken in by others. The fit misses the energies by 0.04 meV per spin, where those energies span 7.6 meV per spin.", "All of one atom's couplings add up to: Mn +7.32 meV. In such a sum each counts as positive where it favours this order. In the model, parallel spins lie 7.1 meV per spin above this order, with the structure held.", "This order isn't quite stable in the model, but cooling it in UppASD finds nothing that is lower by a thousandth of its energy.", "In a classical Monte Carlo (UppASD) it orders at 0.71 K, against 28 K in mean field. Its couplings of over a twentieth of the strongest join the spins only into chains. The Monte Carlo's figure then rests on what little holds the order together, and on the shape of the sample that was simulated, so it isn't given as a value. Whether and where the real crystal orders would also depend on quantum fluctuations and on the anisotropy, which is left out.", "The magnons are from linear spin-wave theory without anisotropy, and a softer mode lies below the long waves, so no speed is given for them.", "The remaining notes are on the crystal's structure and ground state.", "Another structure of this formula, one from the Materials Project in space group R3m, lies 72 meV per atom below the crystal."]}, "run_times": {"this_property": ["r²SCAN+U single point, 2 runs (20 atoms, spin-polarised): 10 s (36 k-points) and 13 s (24 k-points) on 16 vCPUs (Intel Xeon).", "r²SCAN+U single point, 10 runs (spin-polarised): from 17 s (10 atoms, 48 k-points) to 34 s (20 atoms, 36 k-points) on 4 vCPUs (Intel Xeon), summing to 4.3 min.", "UppASD, classical Heisenberg Monte Carlo temperature scan with the model's ground state and spin waves (4 spins and 12 couplings per cell, supercells of some thousands of spins): 28 s on 16 vCPUs (AMD EPYC).", "Together these used 31 vCPU-minutes."]}}